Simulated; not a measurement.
{"formula": "C8H11NO7", "space_group": "P-1", "property": "infrared spectrum", "method": {"name": "r²SCAN+rVV10, from the harmonic vibrations at Γ and the Born charges, with the response to a field in r²SCAN", "program": "dft", "known_error": "In our tests of r²SCAN on 200 measured infrared and Raman lines of 41 crystals, half of the frequencies were within 1.6% and nine in ten within 7%, soft ones worst, but no intensity was compared with a measurement."}, "notes": ["By symmetry, the optical modes are 81Ag, seen in Raman spectra alone; and 78Au, seen in infrared spectra alone.", "Only a few kinds of bond are examined in naming a mode's motion, so it may also stretch others.", "The lines are at their harmonic, transverse frequencies. Stability away from Γ wasn't calculated. Intensities are areas, averaged over directions and for a mole of the formula as it's written. A relative one has the largest as 100, and is null where symmetry forbids the line. Only the main shares of the kinetic energy are given.", "The remaining notes are on the crystal's structure and ground state.", "The gap in r²SCAN+rVV10 is typically 20 to 30% too narrow, by our tests."], "caution": "Some of these results are doubtful; see the notes after them.", "structure": {"cell": {"a": 6.582, "b": 8.942, "c": 9.278, "alpha": 100.55, "beta": 109.94, "gamma": 112.3}, "sites": [["C", "2i", 0.0403, 0.2101, 0.3066], ["C", "2i", 0.175, 0.3838, 0.4347], ["C", "2i", 0.1869, 0.5286, 0.395], ["C", "2i", 0.2908, 0.4024, 0.6004], ["C", "2i", 0.3095, 0.6914, 0.5167], ["C", "2i", 0.4136, 0.5642, 0.7219], ["C", "2i", 0.4265, 0.7096, 0.6826], ["C", "2i", 0.4343, 0.1168, 0.1861], ["H", "2i", 0.0861, 0.238, 0.7687], ["H", "2i", 0.1008, 0.5144, 0.2673], ["H", "2i", 0.1284, 0.8157, 0.165], ["H", "2i", 0.123, 0.3844, 0.9327], ["H", "2i", 0.1511, 0.2063, 0.9456], ["H", "2i", 0.1805, 0.9315, 0.9255], ["H", "2i", 0.1931, 0.1626, 0.5396], ["H", "2i", 0.3005, 0.7067, 0.0042], ["H", "2i", 0.4075, 0.9289, 0.5782], ["H", "2i", 0.4387, 0.6815, 0.1607], ["H", "2i", 0.4979, 0.5772, 0.8492], ["O", "2i", 0.0421, 0.0824, 0.3404], ["O", "2i", 0.0808, 0.8004, 0.843], ["O", "2i", 0.2828, 0.2641, 0.6448], ["O", "2i", 0.2991, 0.6191, 0.0519], ["O", "2i", 0.3112, 0.8269, 0.4726], ["O", "2i", 0.3126, 0.1032, 0.0399], ["O", "2i", 0.4391, 0.9893, 0.224], ["N", "2i", 0.0574, 0.2549, 0.8709]], "relaxed_in": "r²SCAN+rVV10", "starting_structure": "a measured one from the Crystallography Open Database"}, "values": {"infrared_active_lines": 78, "strongest_line_cm-1": 2052, "its_intensity_km_per_mol": 7031, "total_intensity_km_per_mol": 27529, "highest_polar_longitudinal_frequency_cm-1": 3766, "lines": [{"frequency_cm-1": 60, "symmetry": "Ag", "relative_intensity": null, "raman_active": true, "kinetic_energy": "O 53%, C 40%", "motion": "shifts C₈H₅O₆ groups"}, {"frequency_cm-1": 70, "symmetry": "Ag", "relative_intensity": null, "raman_active": true, "kinetic_energy": "O 51%, C 45%", "motion": "shifts C₈H₅O₆ groups"}, {"frequency_cm-1": 77, "symmetry": "Au", "relative_intensity": 0, "raman_active": false, "kinetic_energy": "O 81%", "motion": "bends C₈H₅O₆ groups"}, {"frequency_cm-1": 78, "symmetry": "Ag", "relative_intensity": null, "raman_active": true, "kinetic_energy": "O 73%, C 20%", "motion": "turns C₈H₅O₆ groups"}, {"frequency_cm-1": 86, "symmetry": "Au", "relative_intensity": 0, "raman_active": false, "kinetic_energy": "O 76%"}, {"frequency_cm-1": 87, "symmetry": "Ag", "relative_intensity": null, "raman_active": true, "kinetic_energy": "O 70%, C 27%", "motion": "turns C₈H₅O₆ groups"}, {"frequency_cm-1": 94, "symmetry": "Au", "relative_intensity": 0, "raman_active": false, "kinetic_energy": "O 78%"}, {"frequency_cm-1": 98, "symmetry": "Ag", "relative_intensity": null, "raman_active": true, "kinetic_energy": "O 77%"}, {"frequency_cm-1": 104, "symmetry": "Ag", "relative_intensity": null, "raman_active": true, "kinetic_energy": "O 66%"}, {"frequency_cm-1": 111, "symmetry": "Ag", "relative_intensity": null, "raman_active": true, "kinetic_energy": "O 77%"}, {"frequency_cm-1": 111, "symmetry": "Au", "relative_intensity": 0, "raman_active": false, "kinetic_energy": "O 75%, C 16%", "motion": "turns C₈H₅O₆ groups"}, {"frequency_cm-1": 115, "symmetry": "Au", "relative_intensity": 0, "raman_active": false, "kinetic_energy": "O 59%, C 21%"}, {"frequency_cm-1": 119, "symmetry": "Ag", "relative_intensity": null, "raman_active": true, "kinetic_energy": "O 69%, C 16%"}, {"frequency_cm-1": 123, "symmetry": "Ag", "relative_intensity": null, "raman_active": true, "kinetic_energy": "O 88%", "motion": "bends C₈H₅O₆ groups"}, {"frequency_cm-1": 131, "symmetry": "Au", "relative_intensity": 0, "raman_active": false, "kinetic_energy": "O 85%", "motion": "bends C₈H₅O₆ groups"}, {"frequency_cm-1": 136, "symmetry": "Au", "relative_intensity": 0, "raman_active": false, "kinetic_energy": "O 69%, C 23%"}, {"frequency_cm-1": 142, "symmetry": "Ag", "relative_intensity": null, "raman_active": true, "kinetic_energy": "O 64%, N 18%"}, {"frequency_cm-1": 155, "symmetry": "Au", "relative_intensity": 0, "raman_active": false, "kinetic_energy": "O 75%", "motion": "shifts H₂O groups"}, {"frequency_cm-1": 162, "symmetry": "Ag", "relative_intensity": null, "raman_active": true, "kinetic_energy": "O 73%", "motion": "shifts H₂O groups"}, {"frequency_cm-1": 169, "symmetry": "Au", "relative_intensity": 1, "raman_active": false, "kinetic_energy": "O 37%, N 34%, C 15%"}, {"frequency_cm-1": 170, "symmetry": "Ag", "relative_intensity": null, "raman_active": true, "kinetic_energy": "O 59%, C 22%"}, {"frequency_cm-1": 189, "symmetry": "Ag", "relative_intensity": null, "raman_active": true, "kinetic_energy": "N 42%, O 27%, H 17%"}, {"frequency_cm-1": 190, "symmetry": "Au", "relative_intensity": 0, "raman_active": false, "kinetic_energy": "O 42%, N 25%, C 22%", "motion": "bends C₈H₅O₆ groups"}, {"frequency_cm-1": 200, "symmetry": "Au", "relative_intensity": 0, "raman_active": false, "kinetic_energy": "O 64%"}, {"frequency_cm-1": 201, "symmetry": "Ag", "relative_intensity": null, "raman_active": true, "kinetic_energy": "O 42%, N 32%"}, {"frequency_cm-1": 202, "symmetry": "Au", "relative_intensity": 1, "raman_active": false, "kinetic_energy": "O 52%, N 21%, C 15%", "motion": "bends C₈H₅O₆ groups"}, {"frequency_cm-1": 225, "symmetry": "Ag", "relative_intensity": null, "raman_active": true, "kinetic_energy": "O 52%, N 23%"}, {"frequency_cm-1": 232, "symmetry": "Ag", "relative_intensity": null, "raman_active": true, "kinetic_energy": "C 49%, O 36%", "motion": "bends C₈H₅O₆ groups"}, {"frequency_cm-1": 234, "symmetry": "Au", "relative_intensity": 2, "raman_active": false, "kinetic_energy": "O 38%, N 38%, H 16%"}, {"frequency_cm-1": 241, "symmetry": "Ag", "relative_intensity": null, "raman_active": true, "kinetic_energy": "C 61%, O 27%", "motion": "bends C₈H₅O₆ groups"}, {"frequency_cm-1": 242, "symmetry": "Au", "relative_intensity": 0, "raman_active": false, "kinetic_energy": "O 39%, N 23%, C 22%"}, {"frequency_cm-1": 261, "symmetry": "Ag", "relative_intensity": null, "raman_active": true, "kinetic_energy": "N 42%, O 36%, H 18%"}, {"frequency_cm-1": 267, "symmetry": "Au", "relative_intensity": 0, "raman_active": false, "kinetic_energy": "C 47%, O 27%", "motion": "bends C₈H₅O₆ groups"}, {"frequency_cm-1": 335, "symmetry": "Au", "relative_intensity": 0, "raman_active": false, "kinetic_energy": "O 48%, H 41%", "motion": "bends C₈H₅O₆ groups"}, {"frequency_cm-1": 337, "symmetry": "Ag", "relative_intensity": null, "raman_active": true, "kinetic_energy": "H 90%", "motion": "turns NH₄ groups"}, {"frequency_cm-1": 348, "symmetry": "Au", "relative_intensity": 0, "raman_active": false, "kinetic_energy": "H 58%, O 36%"}, {"frequency_cm-1": 354, "symmetry": "Ag", "relative_intensity": null, "raman_active": true, "kinetic_energy": "O 64%, H 25%", "motion": "bends C₈H₅O₆ groups"}, {"frequency_cm-1": 359, "symmetry": "Ag", "relative_intensity": null, "raman_active": true, "kinetic_energy": "O 43%, H 39%, C 17%"}, {"frequency_cm-1": 371, "symmetry": "Au", "relative_intensity": 3, "raman_active": false, "kinetic_energy": "O 49%, H 29%, C 19%", "motion": "bends C₈H₅O₆ groups"}, {"frequency_cm-1": 375, "symmetry": "Ag", "relative_intensity": null, "raman_active": true, "kinetic_energy": "H 43%, O 37%, C 19%"}, {"frequency_cm-1": 381, "symmetry": "Au", "relative_intensity": 3, "raman_active": false, "kinetic_energy": "H 55%, O 32%"}, {"frequency_cm-1": 398, "symmetry": "Au", "relative_intensity": 1, "raman_active": false, "kinetic_energy": "H 73%, C 17%"}, {"frequency_cm-1": 399, "symmetry": "Ag", "relative_intensity": null, "raman_active": true, "kinetic_energy": "O 47%, H 36%, C 16%", "motion": "bends C₈H₅O₆ groups"}, {"frequency_cm-1": 400, "symmetry": "Au", "relative_intensity": 3, "raman_active": false, "kinetic_energy": "O 68%, H 24%", "motion": "bends C₈H₅O₆ groups"}, {"frequency_cm-1": 403, "symmetry": "Ag", "relative_intensity": null, "raman_active": true, "kinetic_energy": "H 51%, O 41%"}, {"frequency_cm-1": 409, "symmetry": "Ag", "relative_intensity": null, "raman_active": true, "kinetic_energy": "C 56%, O 31%", "motion": "bends C₈H₅O₆ groups"}, {"frequency_cm-1": 431, "symmetry": "Au", "relative_intensity": 0, "raman_active": false, "kinetic_energy": "C 64%, H 19%, O 17%", "motion": "bends C₈H₅O₆ groups"}, {"frequency_cm-1": 440, "symmetry": "Au", "relative_intensity": 0, "raman_active": false, "kinetic_energy": "C 68%, H 24%", "motion": "bends C₈H₅O₆ groups"}, {"frequency_cm-1": 444, "symmetry": "Ag", "relative_intensity": null, "raman_active": true, "kinetic_energy": "H 42%, O 42%, C 16%", "motion": "bends C₈H₅O₆ groups"}, {"frequency_cm-1": 450, "symmetry": "Au", "relative_intensity": 3, "raman_active": false, "kinetic_energy": "O 60%, C 28%", "motion": "bends C₈H₅O₆ groups"}, {"frequency_cm-1": 451, "symmetry": "Ag", "relative_intensity": null, "raman_active": true, "kinetic_energy": "C 60%, H 28%", "motion": "bends C₈H₅O₆ groups"}, {"frequency_cm-1": 463, "symmetry": "Ag", "relative_intensity": null, "raman_active": true, "kinetic_energy": "H 44%, O 31%, C 24%", "motion": "bends C₈H₅O₆ groups"}, {"frequency_cm-1": 474, "symmetry": "Au", "relative_intensity": 1, "raman_active": false, "kinetic_energy": "H 61%, O 26%"}, {"frequency_cm-1": 493, "symmetry": "Ag", "relative_intensity": null, "raman_active": true, "kinetic_energy": "O 59%, C 23%, H 18%", "motion": "bends C₈H₅O₆ groups"}, {"frequency_cm-1": 495, "symmetry": "Au", "relative_intensity": 1, "raman_active": false, "kinetic_energy": "O 52%, C 25%, H 23%", "motion": "bends C₈H₅O₆ groups"}, {"frequency_cm-1": 508, "symmetry": "Ag", "relative_intensity": null, "raman_active": true, "kinetic_energy": "O 63%, C 31%", "motion": "bends C₈H₅O₆ groups"}, {"frequency_cm-1": 510, "symmetry": "Au", "relative_intensity": 1, "raman_active": false, "kinetic_energy": "O 59%, C 24%, H 17%", "motion": "bends C₈H₅O₆ groups"}, {"frequency_cm-1": 524, "symmetry": "Au", "relative_intensity": 3, "raman_active": false, "kinetic_energy": "H 86%", "motion": "turns NH₄ groups"}, {"frequency_cm-1": 533, "symmetry": "Ag", "relative_intensity": null, "raman_active": true, "kinetic_energy": "H 72%"}, {"frequency_cm-1": 547, "symmetry": "Au", "relative_intensity": 0, "raman_active": false, "kinetic_energy": "O 44%, C 44%", "motion": "bends C₈H₅O₆ groups"}, {"frequency_cm-1": 549, "symmetry": "Ag", "relative_intensity": null, "raman_active": true, "kinetic_energy": "O 38%, C 36%, H 26%", "motion": "bends C₈H₅O₆ groups"}, {"frequency_cm-1": 585, "symmetry": "Au", "relative_intensity": 3, "raman_active": false, "kinetic_energy": "H 87%", "motion": "turns H₂O groups"}, {"frequency_cm-1": 597, "symmetry": "Ag", "relative_intensity": null, "raman_active": true, "kinetic_energy": "H 94%", "motion": "turns H₂O groups"}, {"frequency_cm-1": 605, "symmetry": "Au", "relative_intensity": 0, "raman_active": false, "kinetic_energy": "C 74%, H 18%", "motion": "bends C₈H₅O₆ groups"}, {"frequency_cm-1": 614, "symmetry": "Ag", "relative_intensity": null, "raman_active": true, "kinetic_energy": "C 82%", "motion": "bends C₈H₅O₆ groups"}, {"frequency_cm-1": 653, "symmetry": "Au", "relative_intensity": 3, "raman_active": false, "kinetic_energy": "C 59%, O 26%", "motion": "bends C₈H₅O₆ groups"}, {"frequency_cm-1": 654, "symmetry": "Ag", "relative_intensity": null, "raman_active": true, "kinetic_energy": "C 59%, O 26%", "motion": "bends C₈H₅O₆ groups"}, {"frequency_cm-1": 703, "symmetry": "Ag", "relative_intensity": null, "raman_active": true, "kinetic_energy": "C 80%", "motion": "bends C₈H₅O₆ groups"}, {"frequency_cm-1": 710, "symmetry": "Au", "relative_intensity": 0, "raman_active": false, "kinetic_energy": "C 82%", "motion": "bends C₈H₅O₆ groups"}, {"frequency_cm-1": 723, "symmetry": "Au", "relative_intensity": 0, "raman_active": false, "kinetic_energy": "C 70%, O 21%", "motion": "bends C₈H₅O₆ groups"}, {"frequency_cm-1": 728, "symmetry": "Ag", "relative_intensity": null, "raman_active": true, "kinetic_energy": "C 70%, O 22%", "motion": "bends C₈H₅O₆ groups"}, {"frequency_cm-1": 770, "symmetry": "Ag", "relative_intensity": null, "raman_active": true, "kinetic_energy": "O 56%, C 36%", "motion": "bends C₈H₅O₆ groups"}, {"frequency_cm-1": 771, "symmetry": "Au", "relative_intensity": 4, "raman_active": false, "kinetic_energy": "O 57%, C 36%", "motion": "bends C₈H₅O₆ groups"}, {"frequency_cm-1": 797, "symmetry": "Ag", "relative_intensity": null, "raman_active": true, "kinetic_energy": "C 74%, H 18%", "motion": "bends C₈H₅O₆ groups"}, {"frequency_cm-1": 801, "symmetry": "Au", "relative_intensity": 0, "raman_active": false, "kinetic_energy": "C 83%", "motion": "bends C₈H₅O₆ groups"}, {"frequency_cm-1": 812, "symmetry": "Au", "relative_intensity": 0, "raman_active": false, "kinetic_energy": "C 78%", "motion": "bends C₈H₅O₆ groups"}, {"frequency_cm-1": 817, "symmetry": "Ag", "relative_intensity": null, "raman_active": true, "kinetic_energy": "C 84%", "motion": "bends C₈H₅O₆ groups"}, {"frequency_cm-1": 817, "symmetry": "Au", "relative_intensity": 1, "raman_active": false, "kinetic_energy": "O 59%, C 38%"}, {"frequency_cm-1": 821, "symmetry": "Ag", "relative_intensity": null, "raman_active": true, "kinetic_energy": "O 57%, C 40%"}, {"frequency_cm-1": 851, "symmetry": "Au", "relative_intensity": 5, "raman_active": false, "kinetic_energy": "H 85%", "motion": "bends C₈H₅O₆ groups"}, {"frequency_cm-1": 867, "symmetry": "Ag", "relative_intensity": null, "raman_active": true, "kinetic_energy": "O 43%, C 40%, H 17%", "motion": "stretches C–C"}, {"frequency_cm-1": 870, "symmetry": "Au", "relative_intensity": 3, "raman_active": false, "kinetic_energy": "O 39%, C 37%, H 25%", "motion": "stretches C–C"}, {"frequency_cm-1": 881, "symmetry": "Ag", "relative_intensity": null, "raman_active": true, "kinetic_energy": "H 74%, C 21%", "motion": "bends C₈H₅O₆ groups"}, {"frequency_cm-1": 893, "symmetry": "Ag", "relative_intensity": null, "raman_active": true, "kinetic_energy": "H 72%, C 26%", "motion": "bends C₈H₅O₆ groups"}, {"frequency_cm-1": 897, "symmetry": "Au", "relative_intensity": 0, "raman_active": false, "kinetic_energy": "H 57%, C 41%", "motion": "bends C₈H₅O₆ groups"}, {"frequency_cm-1": 903, "symmetry": "Au", "relative_intensity": 0, "raman_active": false, "kinetic_energy": "H 62%, C 36%", "motion": "bends C₈H₅O₆ groups"}, {"frequency_cm-1": 904, "symmetry": "Au", "relative_intensity": 0, "raman_active": false, "kinetic_energy": "H 91%", "motion": "bends C₈H₅O₆ groups"}, {"frequency_cm-1": 906, "symmetry": "Ag", "relative_intensity": null, "raman_active": true, "kinetic_energy": "H 66%, C 32%", "motion": "bends C₈H₅O₆ groups"}, {"frequency_cm-1": 931, "symmetry": "Ag", "relative_intensity": null, "raman_active": true, "kinetic_energy": "H 91%", "motion": "bends C₈H₅O₆ groups"}, {"frequency_cm-1": 1073, "symmetry": "Au", "relative_intensity": 0, "raman_active": false, "kinetic_energy": "C 60%, O 38%", "motion": "stretches C–C"}, {"frequency_cm-1": 1075, "symmetry": "Ag", "relative_intensity": null, "raman_active": true, "kinetic_energy": "C 61%, O 38%", "motion": "stretches C–C"}, {"frequency_cm-1": 1133, "symmetry": "Au", "relative_intensity": 0, "raman_active": false, "kinetic_energy": "C 45%, H 44%"}, {"frequency_cm-1": 1134, "symmetry": "Ag", "relative_intensity": null, "raman_active": true, "kinetic_energy": "C 45%, H 43%"}, {"frequency_cm-1": 1155, "symmetry": "Au", "relative_intensity": 2, "raman_active": false, "kinetic_energy": "H 96%", "motion": "bends C₈H₅O₆ groups"}, {"frequency_cm-1": 1173, "symmetry": "Ag", "relative_intensity": null, "raman_active": true, "kinetic_energy": "H 94%", "motion": "bends C₈H₅O₆ groups"}, {"frequency_cm-1": 1209, "symmetry": "Ag", "relative_intensity": null, "raman_active": true, "kinetic_energy": "C 62%, H 21%, O 17%"}, {"frequency_cm-1": 1216, "symmetry": "Au", "relative_intensity": 8, "raman_active": false, "kinetic_energy": "C 62%, H 20%, O 18%"}, {"frequency_cm-1": 1236, "symmetry": "Au", "relative_intensity": 0, "raman_active": false, "kinetic_energy": "H 80%, C 19%", "motion": "bends C₈H₅O₆ groups"}, {"frequency_cm-1": 1239, "symmetry": "Ag", "relative_intensity": null, "raman_active": true, "kinetic_energy": "H 80%, C 20%", "motion": "bends C₈H₅O₆ groups"}, {"frequency_cm-1": 1242, "symmetry": "Au", "relative_intensity": 48, "raman_active": false, "kinetic_energy": "C 49%, H 28%, O 23%"}, {"frequency_cm-1": 1248, "symmetry": "Ag", "relative_intensity": null, "raman_active": true, "kinetic_energy": "C 51%, H 25%, O 24%"}, {"frequency_cm-1": 1306, "symmetry": "Au", "relative_intensity": 0, "raman_active": false, "kinetic_energy": "C 76%, O 21%", "motion": "stretches C–O"}, {"frequency_cm-1": 1317, "symmetry": "Ag", "relative_intensity": null, "raman_active": true, "kinetic_energy": "C 77%, O 20%", "motion": "stretches C–O"}, {"frequency_cm-1": 1351, "symmetry": "Au", "relative_intensity": 15, "raman_active": false, "kinetic_energy": "C 59%, H 26%"}, {"frequency_cm-1": 1360, "symmetry": "Ag", "relative_intensity": null, "raman_active": true, "kinetic_energy": "C 69%, H 19%"}, {"frequency_cm-1": 1375, "symmetry": "Au", "relative_intensity": 17, "raman_active": false, "kinetic_energy": "C 47%, H 36%, O 17%"}, {"frequency_cm-1": 1394, "symmetry": "Ag", "relative_intensity": null, "raman_active": true, "kinetic_energy": "C 49%, H 39%"}, {"frequency_cm-1": 1406, "symmetry": "Au", "relative_intensity": 5, "raman_active": false, "kinetic_energy": "C 77%, H 17%", "motion": "stretches C–C antisymmetrically"}, {"frequency_cm-1": 1407, "symmetry": "Ag", "relative_intensity": null, "raman_active": true, "kinetic_energy": "C 61%, O 23%, H 16%", "motion": "stretches C–O"}, {"frequency_cm-1": 1411, "symmetry": "Au", "relative_intensity": 0, "raman_active": false, "kinetic_energy": "C 60%, O 20%, H 20%"}, {"frequency_cm-1": 1412, "symmetry": "Ag", "relative_intensity": null, "raman_active": true, "kinetic_energy": "C 73%, H 21%", "motion": "stretches C–C antisymmetrically"}, {"frequency_cm-1": 1437, "symmetry": "Au", "relative_intensity": 9, "raman_active": false, "kinetic_energy": "C 66%, O 20%"}, {"frequency_cm-1": 1437, "symmetry": "Ag", "relative_intensity": null, "raman_active": true, "kinetic_energy": "C 56%, H 25%, O 18%"}, {"frequency_cm-1": 1459, "symmetry": "Au", "relative_intensity": 6, "raman_active": false, "kinetic_energy": "H 82%", "motion": "bends NH₄ groups"}, {"frequency_cm-1": 1463, "symmetry": "Ag", "relative_intensity": null, "raman_active": true, "kinetic_energy": "H 76%", "motion": "bends NH₄ groups"}, {"frequency_cm-1": 1478, "symmetry": "Ag", "relative_intensity": null, "raman_active": true, "kinetic_energy": "H 80%", "motion": "bends NH₄ groups"}, {"frequency_cm-1": 1482, "symmetry": "Au", "relative_intensity": 8, "raman_active": false, "kinetic_energy": "H 79%", "motion": "bends NH₄ groups"}, {"frequency_cm-1": 1493, "symmetry": "Au", "relative_intensity": 6, "raman_active": false, "kinetic_energy": "H 59%, C 31%", "motion": "bends NH₄ groups"}, {"frequency_cm-1": 1504, "symmetry": "Ag", "relative_intensity": null, "raman_active": true, "kinetic_energy": "H 57%, C 32%"}, {"frequency_cm-1": 1510, "symmetry": "Ag", "relative_intensity": null, "raman_active": true, "kinetic_energy": "H 62%, C 27%", "motion": "bends NH₄ groups"}, {"frequency_cm-1": 1516, "symmetry": "Au", "relative_intensity": 5, "raman_active": false, "kinetic_energy": "H 60%, C 31%"}, {"frequency_cm-1": 1549, "symmetry": "Au", "relative_intensity": 0, "raman_active": false, "kinetic_energy": "H 70%, C 23%", "motion": "bends C₈H₅O₆ groups"}, {"frequency_cm-1": 1549, "symmetry": "Ag", "relative_intensity": null, "raman_active": true, "kinetic_energy": "H 67%, C 25%", "motion": "bends C₈H₅O₆ groups"}, {"frequency_cm-1": 1576, "symmetry": "Au", "relative_intensity": 0, "raman_active": false, "kinetic_energy": "C 51%, H 34%, O 15%"}, {"frequency_cm-1": 1579, "symmetry": "Ag", "relative_intensity": null, "raman_active": true, "kinetic_energy": "C 46%, H 43%"}, {"frequency_cm-1": 1611, "symmetry": "Au", "relative_intensity": 0, "raman_active": false, "kinetic_energy": "C 77%, H 20%", "motion": "stretches C–C"}, {"frequency_cm-1": 1612, "symmetry": "Ag", "relative_intensity": null, "raman_active": true, "kinetic_energy": "C 67%, H 26%"}, {"frequency_cm-1": 1633, "symmetry": "Au", "relative_intensity": 1, "raman_active": false, "kinetic_energy": "H 50%, C 38%"}, {"frequency_cm-1": 1637, "symmetry": "Ag", "relative_intensity": null, "raman_active": true, "kinetic_energy": "H 56%, C 35%", "motion": "bends H₂O groups"}, {"frequency_cm-1": 1649, "symmetry": "Ag", "relative_intensity": null, "raman_active": true, "kinetic_energy": "C 45%, H 44%"}, {"frequency_cm-1": 1663, "symmetry": "Au", "relative_intensity": 4, "raman_active": false, "kinetic_energy": "H 55%, C 36%"}, {"frequency_cm-1": 1688, "symmetry": "Au", "relative_intensity": 0, "raman_active": false, "kinetic_energy": "C 78%, H 16%", "motion": "stretches C–C antisymmetrically"}, {"frequency_cm-1": 1695, "symmetry": "Ag", "relative_intensity": null, "raman_active": true, "kinetic_energy": "C 81%", "motion": "stretches C–C antisymmetrically"}, {"frequency_cm-1": 1729, "symmetry": "Ag", "relative_intensity": null, "raman_active": true, "kinetic_energy": "H 99%", "motion": "bends NH₄ groups"}, {"frequency_cm-1": 1732, "symmetry": "Au", "relative_intensity": 0, "raman_active": false, "kinetic_energy": "H 100%", "motion": "bends NH₄ groups"}, {"frequency_cm-1": 1752, "symmetry": "Ag", "relative_intensity": null, "raman_active": true, "kinetic_energy": "H 99%", "motion": "bends NH₄ groups"}, {"frequency_cm-1": 1755, "symmetry": "Au", "relative_intensity": 1, "raman_active": false, "kinetic_energy": "H 99%", "motion": "bends NH₄ groups"}, {"frequency_cm-1": 2029, "symmetry": "Ag", "relative_intensity": null, "raman_active": true, "kinetic_energy": "H 78%", "motion": "stretches O–H"}, {"frequency_cm-1": 2052, "symmetry": "Au", "relative_intensity": 100, "raman_active": false, "kinetic_energy": "H 79%", "motion": "stretches O–H"}, {"frequency_cm-1": 3037, "symmetry": "Ag", "relative_intensity": null, "raman_active": true, "kinetic_energy": "H 94%", "motion": "stretches O–H"}, {"frequency_cm-1": 3048, "symmetry": "Au", "relative_intensity": 16, "raman_active": false, "kinetic_energy": "H 94%", "motion": "stretches O–H"}, {"frequency_cm-1": 3069, "symmetry": "Au", "relative_intensity": 18, "raman_active": false, "kinetic_energy": "H 94%", "motion": "stretches O–H"}, {"frequency_cm-1": 3072, "symmetry": "Ag", "relative_intensity": null, "raman_active": true, "kinetic_energy": "H 94%", "motion": "stretches O–H"}, {"frequency_cm-1": 3172, "symmetry": "Ag", "relative_intensity": null, "raman_active": true, "kinetic_energy": "H 94%", "motion": "stretches N–H"}, {"frequency_cm-1": 3174, "symmetry": "Au", "relative_intensity": 15, "raman_active": false, "kinetic_energy": "H 95%", "motion": "stretches N–H"}, {"frequency_cm-1": 3191, "symmetry": "Ag", "relative_intensity": null, "raman_active": true, "kinetic_energy": "H 92%", "motion": "stretches C–H"}, {"frequency_cm-1": 3191, "symmetry": "Au", "relative_intensity": 0, "raman_active": false, "kinetic_energy": "H 92%", "motion": "stretches C–H"}, {"frequency_cm-1": 3209, "symmetry": "Ag", "relative_intensity": null, "raman_active": true, "kinetic_energy": "H 92%", "motion": "stretches C–H"}, {"frequency_cm-1": 3209, "symmetry": "Au", "relative_intensity": 0, "raman_active": false, "kinetic_energy": "H 92%", "motion": "stretches C–H"}, {"frequency_cm-1": 3222, "symmetry": "Ag", "relative_intensity": null, "raman_active": true, "kinetic_energy": "H 95%", "motion": "stretches N–H"}, {"frequency_cm-1": 3229, "symmetry": "Au", "relative_intensity": 6, "raman_active": false, "kinetic_energy": "H 95%", "motion": "stretches N–H"}, {"frequency_cm-1": 3251, "symmetry": "Ag", "relative_intensity": null, "raman_active": true, "kinetic_energy": "H 91%", "motion": "stretches N–H antisymmetrically"}, {"frequency_cm-1": 3254, "symmetry": "Au", "relative_intensity": 21, "raman_active": false, "kinetic_energy": "H 91%", "motion": "stretches N–H antisymmetrically"}, {"frequency_cm-1": 3385, "symmetry": "Au", "relative_intensity": 9, "raman_active": false, "kinetic_energy": "H 93%", "motion": "stretches N–H antisymmetrically"}, {"frequency_cm-1": 3386, "symmetry": "Ag", "relative_intensity": null, "raman_active": true, "kinetic_energy": "H 93%", "motion": "stretches N–H antisymmetrically"}, {"frequency_cm-1": 3607, "symmetry": "Au", "relative_intensity": 10, "raman_active": false, "kinetic_energy": "H 95%", "motion": "stretches O–H"}, {"frequency_cm-1": 3612, "symmetry": "Ag", "relative_intensity": null, "raman_active": true, "kinetic_energy": "H 95%", "motion": "stretches O–H"}, {"frequency_cm-1": 3760, "symmetry": "Au", "relative_intensity": 8, "raman_active": false, "kinetic_energy": "H 94%", "motion": "stretches O–H"}, {"frequency_cm-1": 3761, "symmetry": "Ag", "relative_intensity": null, "raman_active": true, "kinetic_energy": "H 94%", "motion": "stretches O–H"}]}, "ground_state": {"method": "r²SCAN+rVV10", "program": "dft", "energy_above_hull_meV_per_atom": 108, "magnetic_order": "none"}, "notes_on_the_results": {"notes": ["The Born charges, as means over directions and each element's atoms, are 0.51 for C, 0.56 for H, −1.34 for O and −0.79 for N. A line's dipole needn't follow from the mean Born charges, since their principal values run from −1.13 to 3.51 for C, from 0.05 to 3.24 for H and from −3.48 to −0.45 for O.", "A proton lies in a short hydrogen bond, which harmonic vibrations describe poorly."]}, "run_times": {"this_property": ["r²SCAN+rVV10 finite-difference Γ-point phonons with their ground state (54 atoms, 36 k-points): 30 min on 16 vCPUs (Intel Xeon).", "r²SCAN DFPT permittivity and Born charges with their ground state (54 atoms, 36 k-points, further k-points of its own for the field's response): 68 s on 16 vCPUs (Intel Xeon).", "Together these used 8.3 vCPU-hours."]}}